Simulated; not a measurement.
{"formula": "C11H10N2O5", "space_group": "P-1", "property": "relaxed structure and formation energy", "method": {"name": "r²SCAN+rVV10", "program": "dft", "known_error": "On molecular and organic crystals with hydrogen in our tests, none with a Hubbard U, it put 14 formation energies 0.1 eV per atom below their measured enthalpies, and made volumes 5% too small, on average. Its competing phases and elements may have used any of our builds. Put on one zero, their energies agreed within 0.13 meV per atom in nine of ten, but about one magnetic run in fifty ended in another state."}, "notes": ["The hull is built from a list of measured and predicted phases of these elements, in the same method. Most of those were relaxed by a learned potential and then loosely by DFT, which in a few left the potential's cell as it was.", "The formation energy leaves out zero-point energy, which matters with so much hydrogen.", "The cohesive energy is relative to free atoms, and not to free molecules.", "An organic compound can lie far above the hull and still keep, since its bonds change only over high barriers.", "The groups are judged by their atoms' distances, and leave out bonds to metals.", "A label such as C1 counts that element's sites, in the structure's order.", "The formation energy is relative to graphite, H₂ molecules, O₂ molecules and N₂ molecules.", "Our list of phases has no other structure of this formula, so none was compared.", "In a crystal of molecules, the gap in r²SCAN+rVV10 was typically 35 to 45% narrower than by G₀W₀ in our tests."], "structure": {"cell": {"a": 7.165, "b": 7.386, "c": 10.657, "alpha": 88.35, "beta": 73.03, "gamma": 74.08}, "sites": [["C", "2i", 0.01, 0.133, 0.3374], ["C", "2i", 0.0078, 0.3521, 0.6501], ["C", "2i", 0.0726, 0.2032, 0.4322], ["C", "2i", 0.0724, 0.5211, 0.1346], ["C", "2i", 0.0707, 0.7036, 0.4532], ["C", "2i", 0.1966, 0.8429, 0.6402], ["C", "2i", 0.2782, 0.6746, 0.4349], ["C", "2i", 0.3424, 0.7462, 0.5288], ["C", "2i", 0.354, 0.2075, 0.0335], ["C", "2i", 0.3657, 0.4459, 0.9226], ["C", "2i", 0.4984, 0.2419, 0.9012], ["H", "2i", 0.0099, 0.6533, 0.0937], ["H", "2i", 0.0441, 0.5518, 0.8268], ["H", "2i", 0.118, 0.0565, 0.2492], ["H", "2i", 0.2326, 0.1828, 0.4195], ["H", "2i", 0.2636, 0.1132, 0.0256], ["H", "2i", 0.3891, 0.5978, 0.3472], ["H", "2i", 0.3463, 0.7733, 0.0982], ["H", "2i", 0.4233, 0.1733, 0.1128], ["H", "2i", 0.502, 0.7299, 0.5141], ["H", "2i", 0.4953, 0.1671, 0.8156], ["O", "2i", 0.1412, 0.5662, 0.2427], ["O", "2i", 0.1318, 0.006, 0.8371], ["O", "2i", 0.1871, 0.3215, 0.6401], ["O", "2i", 0.3589, 0.5899, 0.8644], ["O", "2i", 0.4411, 0.9228, 0.7096], ["N", "2i", 0.2411, 0.4078, 0.0389], ["N", "2i", 0.2612, 0.9292, 0.7362]], "relaxed_in": "r²SCAN+rVV10", "before_relaxation": {"source": "a measured one from the Crystallography Open Database", "space_group": "P-1", "cell": {"a": 7.404, "b": 7.567, "c": 10.753, "alpha": 89.92, "beta": 72.44, "gamma": 73.55}, "sites": [["C", "2i", 0.0014, 0.1301, 0.3334], ["C", "2i", 0.0061, 0.3462, 0.6454], ["C", "2i", 0.0653, 0.1954, 0.4273], ["C", "2i", 0.069, 0.5229, 0.1393], ["C", "2i", 0.0721, 0.7082, 0.4566], ["C", "2i", 0.2014, 0.8408, 0.6403], ["C", "2i", 0.2761, 0.6748, 0.4347], ["C", "2i", 0.3417, 0.7434, 0.527], ["C", "2i", 0.3521, 0.2122, 0.0336], ["C", "2i", 0.3577, 0.4444, 0.9266], ["C", "2i", 0.4924, 0.2447, 0.9012], ["H", "2i", 0.006, 0.639, 0.103], ["H", "2i", 0.027, 0.549, 0.824], ["H", "2i", 0.088, 0.058, 0.255], ["H", "2i", 0.207, 0.173, 0.413], ["H", "2i", 0.277, 0.122, 0.026], ["H", "2i", 0.368, 0.62, 0.356], ["H", "2i", 0.368, 0.761, 0.102], ["H", "2i", 0.398, 0.191, 0.118], ["H", "2i", 0.475, 0.722, 0.513], ["H", "2i", 0.499, 0.155, 0.823], ["O", "2i", 0.1383, 0.5691, 0.2448], ["O", "2i", 0.1434, 0.0028, 0.8387], ["O", "2i", 0.1814, 0.3134, 0.6322], ["O", "2i", 0.3498, 0.5834, 0.8696], ["O", "2i", 0.4459, 0.9075, 0.7087], ["N", "2i", 0.2362, 0.4073, 0.0407], ["N", "2i", 0.2686, 0.9226, 0.7363]]}}, "values": {"formation_energy_eV_per_atom": -0.243, "energy_above_hull_meV_per_atom": 362, "cohesive_energy_eV_per_atom": 4.96, "band_gap_eV": 2.53, "gap_is_direct": false, "least_direct_gap_eV": 2.57, "density_g_per_cm3": 1.6, "volume_Å3_per_atom": 9.25, "magnetic_order": "none", "covalent_groups_of_non_metals_per_formula_unit": {"C11H10N2O5": 1}, "dimensions_of_bonding": 0, "is_polar": false, "nearest_neighbours_Å": {"C–H": 1.08, "C–O": 1.21, "O–N": 1.22, "C–N": 1.37, "C–C": 1.38}, "neighbours": {"C1, C3, C7 and C8": "1 H at 1.08 Å and 2 C at 1.38 to 1.40 Å (C–C–C 118 to 120°)", "C2": "2 O at 1.21 and 1.34 Å (124° apart) and 1 C at 1.49 Å", "C4": "2 H at 1.09 Å (111° apart), 1 N at 1.41 Å and 1 O at 1.46 Å (N–C–O 108°)", "C5": "3 C (2 at 1.40 and 1 at 1.49 Å)", "C6": "2 C at 1.39 Å and 1 N at 1.46 Å", "C9": "2 H at 1.09 Å (112° apart), 1 N at 1.47 Å and 1 C at 1.55 Å (N–C–C 87°)", "C10": "1 O at 1.21 Å, 1 N at 1.37 Å and 1 C at 1.53 Å", "C11": "2 H at 1.09 Å (111° apart) and 2 C at 1.53 and 1.55 Å (C–C–C 86°)", "H1, H2, H3, H4, H5, H6, H7, H8, H9 and H10": "1 C at 1.08 to 1.09 Å", "O1": "2 C at 1.34 and 1.46 Å (115° apart)", "O2 and O5": "1 N at 1.22 to 1.23 Å", "O3 and O4": "1 C at 1.21 Å", "N1": "3 C (1 at 1.37, 1 at 1.41 and 1 at 1.47 Å)", "N2": "2 O at 1.22 and 1.23 Å (124° apart) and 1 C at 1.46 Å"}, "lowest_mixture_of_other_formulas": [{"formula": "(NH4)4(CO3)(HCO3)2·H2O", "space_group": "Fmm2", "share_of_atoms": 0.661, "formation_energy_eV_per_atom": -0.915, "structure_is_from": "the Materials Project"}, {"formula": "C", "share_of_atoms": 0.339}], "energy_above_that_mixture_meV_per_atom": 362}, "measured": ["Measured at 120 K: a = 7.404 Å, b = 7.567 Å, c = 10.753 Å, α = 89.92°, β = 72.44° and γ = 73.55° (Crystal Structure Report Archive 943, 2002; COD 1519360). The relaxed volume is 5.6% smaller. In the measured cell, the relaxed fractional coordinates put every atom but H within 0.13 Å of its measured place, and every H within 0.25 Å. A measured place of H is often rough, above all where it was found with X-rays, which hardly see H and put it too near the atom that it is bonded to."], "notes_on_the_results": {"notes": ["DFT reaches this structure both by itself and after a learned potential has taken the relaxation's first steps. No distortion of lower symmetry was looked for, except any that an order of spins or orbitals brings, so the crystal may be unstable against one.", "Its volume ends 6% smaller than in the measured structure from which it began. The calculation leaves out thermal and zero-point expansion.", "The strongest bonds, judged by their lengths, form separate C₁₁H₁₀O₅N₂ groups, and the shortest contact between those is H–O at 2.27 Å. Between atoms other than H it is O–N at 2.83 Å.", "No moments survive from a start with parallel spins.", "The band gap is indirect, from the zone-boundary point k = (0.5, 0, 0) to a point near k = (0.08, −0.19, 0.09). The least direct gap lies at a point near k = (0.15, −0.22, 0.11). Here k is in the reciprocal axes of the conventional cell."]}, "run_times": {"relaxation_and_ground_state": ["The learned potential PET-MAD, first guess at the structure, which DFT may not use (56 atoms): 41 s on 4 vCPUs (AMD EPYC).", "r²SCAN+rVV10 single point, 2 runs (56 atoms, 18 k-points, spin-polarised): 11 to 22 s each on 16 vCPUs (Intel Xeon).", "r²SCAN+rVV10 relaxation, 4 runs (56 atoms): from 12 s (18 k-points, 2 steps) to 66 s (18 k-points, 16 steps) on 16 vCPUs (Intel Xeon), summing to 2.0 min.", "r²SCAN+rVV10 single point with band energies, 3 runs (56 atoms, 18 k-points): from 16 s (bands at 53 k-points) to 31 s (bands at 91 k-points) on 16 vCPUs (Intel Xeon), summing to 73 s.", "Together these used 63 vCPU-minutes."]}}